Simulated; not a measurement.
{"formula": "TeBrO3F5", "space_group": "P2_1/c", "property": "orbital make-up of the electronic states", "method": {"name": "r²SCAN+rVV10, with Löwdin's projections of the states", "program": "our DFT code", "known_error": "In our tests on 61 crystals, our DFT code and VASP agreed within 0.05 eV on a centre and 1 point on a share nine times in ten, but another choice of orbitals often changes a share by 10 to 60% of itself, and typically moves a centre by 0.1 eV, or by 0.3 for an early metal's d and 0.7 for a metal's p."}, "notes": ["Our DFT code projects the states on free atoms' orbitals, made orthogonal by Löwdin's method, and our own script averages over energy, so counts and shares are approximate.", "A shell's centre is the mean energy of the middle 80% of its filled states, over all its element's atoms, and its marks are the means around their 10% and 90% points. Its count includes its share of the bonds, so a formally empty shell has one too.", "What a shell has below the lowest energy that is counted, as in the 2s bands of N, O and F, is left out, so its count can be short.", "Energies are from the valence-band top, and states are counted down to −12 eV, or −17 for Te 5s. A shell may have gaps between its marks, so its centre is a mean and needn't be a level. Weight in a distant band can pull a mark far out, and the centre too.", "The shares of the highest filled and the lowest empty state are means over any states that are degenerate with them. Those within 0.3 eV can differ, since a flatter band nearby can outweigh that state.", "The rest of the states lies in shells that aren't named, such as most elements' outer s, or in no orbital, as between the atoms.", "These states are calculated without spin–orbit coupling, which would split Br 4p and Te 5p.", "The remaining notes are on the crystal's structure and ground state.", "In a crystal of molecules, the gap in r²SCAN+rVV10 was typically 35 to 45% narrower than by G₀W₀ in our tests."], "values": {"filled_shells": {"Te 5s": {"electrons_per_atom": 0.7, "centre_eV": -9.94, "lower_mark_eV": -10.8, "upper_mark_eV": -9.4}, "Te 5p": {"electrons_per_atom": 1.0, "centre_eV": -5.96, "lower_mark_eV": -6.7, "upper_mark_eV": -4.0}, "Br 4p": {"electrons_per_atom": 2.5, "centre_eV": -5.43, "lower_mark_eV": -7.0, "upper_mark_eV": -2.9}, "O 2p": {"electrons_per_atom": 4.6, "centre_eV": -1.92, "lower_mark_eV": -5.7, "upper_mark_eV": -0.3}, "F 2p": {"electrons_per_atom": 5.5, "centre_eV": -3.32, "lower_mark_eV": -6.0, "upper_mark_eV": -2.1}}, "shares_within_0.3_eV_of_the_valence_band_top_percent": {"O 2p": 87, "Br 4p": 4, "F 2p": 2, "the rest": 7}, "shares_within_0.3_eV_of_the_conduction_band_bottom_percent": {"O 2p": 43, "Br 4p": 37, "F 2p": 7, "Te 5s": 5, "Te 5p": 1, "the rest": 7}, "shares_of_the_highest_filled_state_percent": {"O 2p": 80, "Br 4p": 7, "F 2p": 3, "the rest": 10}, "shares_of_the_lowest_empty_state_percent": {"O 2p": 44, "Br 4p": 40, "F 2p": 5, "Te 5s": 2, "Te 5p": 1, "the rest": 7}}, "structure": {"cell": {"a": 5.048, "b": 5.973, "c": 19.235, "beta": 90.88}, "sites": [["Te", "4e", 0.2504, 0.2145, 0.4111], ["Br", "4e", 0.251, 0.1693, 0.7383], ["O", "4e", 0.0616, 0.7215, 0.7579], ["O", "4e", 0.3923, 0.1767, 0.3214], ["O", "4e", 0.3897, 0.165, 0.1844], ["F", "4e", 0.0632, 0.5729, 0.116], ["F", "4e", 0.1028, 0.013, 0.8864], ["F", "4e", 0.1097, 0.2429, 0.4981], ["F", "4e", 0.3901, 0.56, 0.9354], ["F", "4e", 0.4483, 0.6429, 0.5568]], "relaxed_in": "r²SCAN+rVV10", "starting_structure": "a calculated one from the Materials Project"}, "ground_state": {"method": "r²SCAN+rVV10", "program": "our DFT code", "energy_above_hull_meV_per_atom": 131, "magnetic_order": "none"}, "run_times": {"this_property": ["Our DFT code, r²SCAN+rVV10 single point with density of states (40 atoms, 75 k-points, 330-point k-mesh for the density of states): 2.7 min on 16 vCPUs (Intel Xeon)."]}}